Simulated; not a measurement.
{"formula": "Sc11Fe4Ga9", "space_group": "Cmmm", "property": "magnetic ground state among collinear orders", "method": {"name": "r²SCAN", "program": "dft", "known_error": "On metals of V to Ni other than oxides and halides in our tests, it told rightly whether a magnet has a net moment or is an antiferromagnet in 82 of 96, made strong magnets' net moments 14% too large on average, and gave moments to 13 of 22 that have no magnetic order. Its competing phases and elements may have used any of our builds. Put on one zero, their energies agreed within 0.13 meV per atom in nine of ten, but about one magnetic run in fifty ended in another state."}, "notes": ["The moments are spins alone, and a site's is that within a sphere whose radius is about 0.4 of its atom's shortest bond.", "A label such as Sc2 counts that element's sites, in the structure's order.", "r²SCAN puts the magnetic metals Cr, Fe and Co too low in energy beside many of their compounds, so one that has been made can seem unstable, most of all where that element is among its competing phases.", "Plain r²SCAN's moments in the antiferromagnetic metals that we tested were about right where the measured ones are large, but 1 to 2 μB too high where those are about 2 μB or less. Plain r²SCAN also gives moments, small or large, to many metals that have no magnetic order."], "caution": "Some of these results are doubtful; see the notes after them.", "structure": {"cell": {"a": 12.914, "b": 19.368, "c": 3.388}, "sites": [["Sc", "2a", 0, 0, 0], ["Sc", "4g", 0.2978, 0, 0], ["Sc", "4i", 0, 0.1651, 0], ["Sc", "4i", 0, 0.3669, 0], ["Sc", "8p", 0.2454, 0.169, 0], ["Fe", "8q", 0.1452, 0.4041, 0.5], ["Ga", "2c", 0.5, 0, 0.5], ["Ga", "8q", 0.1059, 0.2654, 0.5], ["Ga", "8q", 0.1463, 0.0721, 0.5]], "relaxed_in": "r²SCAN", "starting_structure": "a guess, made by putting other elements into a known structure and scaling its cell"}, "values": {"magnetic_order": "antiferromagnetic", "kind_of_order_is_decided_in_this_method": true, "net_moment_μB_per_formula_unit": 0.0, "site_moments_μB": {"Sc2": [0.24, -0.24], "Sc3": [0.06, -0.06], "Sc4": [0.22, -0.22], "Sc5": [0.22, -0.22], "Fe": [1.92, -1.92]}, "list_of_orders": [{"order": "the ground state's order (spins opposed in none of the Fe–Fe pairs at 3.39 Å, none at 3.70 Å, none at 3.74 Å and all at 6.56 Å)", "energy_meV_per_magnetic_atom": -3.9}, {"order": "parallel spins", "energy_meV_per_magnetic_atom": 0}, {"order": "spins opposed in none of the Fe–Fe pairs at 3.39 Å, none at 3.70 Å, all at 3.74 Å and all at 6.56 Å", "energy_meV_per_magnetic_atom": 23}, {"order": "spins opposed in none of the Fe–Fe pairs at 3.39 Å, all at 3.70 Å, none at 3.74 Å and all at 6.56 Å", "energy_meV_per_magnetic_atom": 23}, {"order": "spins opposed in all of the Fe–Fe pairs at 3.39 Å, none at 3.70 Å, none at 3.74 Å and all at 6.56 Å", "energy_meV_per_magnetic_atom": 128}]}, "ground_state": {"method": "r²SCAN", "program": "dft", "energy_above_hull_meV_per_atom": 72}, "notes_on_the_results": {"notes": ["By their coarse meshes of k-points, the list's energies can be several meV off.", "Spins are parallel out to 6.27 Å, and opposed in all of the Fe–Fe pairs at 6.55 Å and in none at 6.78 Å. The spins form (010) layers 3.7 to 6.0 Å apart, two up and two down.", "This is the lowest state found from 24 collinear starts. The list's distances and energies, per Fe, are from rougher runs with fewer k-points, on the structure relaxed from parallel spins. With the two compared states relaxed and with the full k-points, this state lies 5.0 meV per Fe below parallel spins. The list leaves out further states, from +24 up."]}}